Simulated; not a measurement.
{"formula": "Tl5NpS5", "space_group": "P-1", "property": "altermagnetism and spin splitting", "method": {"name": "r²SCAN+rVV10", "program": "dft", "known_error": "Its classing of a given order agreed with a second analysis for all 137 antiferromagnets in our tests, so it is as sure as the calculated order and structure."}, "notes": ["The values leave out spin–orbit coupling.", "The remaining notes are on the crystal's structure and ground state.", "A partly filled 5f shell has several states in r²SCAN, and a calculation can end in one that is up to 0.1 eV per atom above the lowest, with another gap and another ranking of the magnetic orders. An order of the 5f electrons can distort a crystal far more here than it really does: in our tests it strained a cubic one by 3.5%.", "The moments on neptunium are the spins alone, without the orbital moment, which opposes the spin and is usually as large or larger. The real moments on neptunium, and their order, may be quite different, or they may vanish.", "r²SCAN puts the filled 5f levels of neptunium too high and the empty ones too low, so the real gap may be much wider than r²SCAN's.", "r²SCAN+rVV10 can choose the wrong magnetic order, or give one to a crystal that really has none."], "structure": {"cell": {"a": 5.851, "b": 7.222, "c": 8.737, "alpha": 66.59, "beta": 85.02, "gamma": 66.45}, "sites": [["Tl", "1a", 0, 0, 0], ["Tl", "2i", 0.3412, 0.2837, 0.7084], ["Tl", "2i", 0.3435, 0.397, 0.1894], ["Np", "1b", 0, 0, 0.5], ["S", "1f", 0.5, 0, 0.5], ["S", "2i", 0.0854, 0.7239, 0.7974], ["S", "2i", 0.1705, 0.6799, 0.3976]], "relaxed_in": "r²SCAN+rVV10", "starting_structure": "a calculated one from the Alexandria database"}, "values": {"is_altermagnet": false, "largest_spin_moment_within_a_sphere_μB": 2.41}, "ground_state": {"method": "r²SCAN+rVV10", "program": "dft", "energy_above_hull_meV_per_atom": 110, "magnetic_order": "antiferromagnetic"}, "notes_on_the_results": {"notes": ["In the calculated order, spins are opposed in all of the Np–Np pairs at 5.85 Å and in all at 7.22 Å. The real crystal's pattern can be another.", "It isn't an altermagnet, since a translation takes one spin's atoms to the other's, which makes the two spins' bands the same at every k-point. None of the orders that were searched is one.", "The remaining notes are on the crystal's structure and ground state.", "The crystal's relaxation began in space group C2/m with 11 atoms in the primitive cell, and didn't keep that symmetry."]}}